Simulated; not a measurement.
{"formula": "Cr3Sb(PO4)6", "space_group": "P1", "property": "Bader charges", "method": {"name": "r²SCAN+U (U = 1 eV on Cr), with Bader's analysis of the density", "program": "our DFT code", "known_error": "In our tests on over 100 crystals, our DFT code's and VASP's mean charges of an element differed by 0.01 e in the median, and by about 0.3 e at most, in perchlorates, where our DFT code's match a calculation with all the electrons."}, "notes": ["Sites are numbered by element in the order of the structure's list, and are given only where an element's atoms differ by 0.05 e or more.", "A Bader charge is not an oxidation state: in a salt it's usually smaller, and in an alloy it also counts how the atoms share the space.", "Our own script averages the atoms' charges, and gives any maximum of the density on a bond between two like atoms of a non-metal or metalloid to those atoms.", "The values leave out spin–orbit coupling.", "The remaining notes are on the crystal's structure and ground state.", "r²SCAN+U can choose the wrong magnetic order, or give one to a crystal that really has none.", "With a U, an order of the d orbitals can distort a crystal far more than it really does."], "caution": "The crystal's structure or ground state is in some doubt; see the notes after the results.", "structure": {"cell": {"a": 8.202, "b": 8.21, "c": 8.653, "alpha": 61.77, "beta": 61.89, "gamma": 60.07}, "sites": [["Cr", "1a", 0, 0, 0], ["Cr", "1a", 0.213, 0.2155, 0.3613], ["Cr", "1a", 0.4929, 0.4958, 0.5169], ["Sb", "1a", 0.7094, 0.7089, 0.8754], ["P", "1a", 0.1113, 0.3819, 0.6902], ["P", "1a", 0.3198, 0.8935, 0.1872], ["P", "1a", 0.3801, 0.8196, 0.6893], ["P", "1a", 0.6032, 0.3166, 0.1926], ["P", "1a", 0.8191, 0.1121, 0.6883], ["P", "1a", 0.8899, 0.6037, 0.1904], ["O", "1a", 0.0914, 0.4556, 0.217], ["O", "1a", 0.1281, 0.1895, 0.8488], ["O", "1a", 0.1663, 0.3512, 0.5097], ["O", "1a", 0.1789, 0.874, 0.1336], ["O", "1a", 0.1882, 0.832, 0.8465], ["O", "1a", 0.24, 0.0936, 0.2121], ["O", "1a", 0.2515, 0.467, 0.6683], ["O", "1a", 0.3481, 0.7322, 0.3656], ["O", "1a", 0.3477, 0.9805, 0.5087], ["O", "1a", 0.4564, 0.2414, 0.2101], ["O", "1a", 0.4686, 0.6166, 0.6645], ["O", "1a", 0.5203, 0.8821, 0.0295], ["O", "1a", 0.5356, 0.8455, 0.7213], ["O", "1a", 0.55, 0.3512, 0.3724], ["O", "1a", 0.5741, 0.517, 0.034], ["O", "1a", 0.6144, 0.2491, 0.6751], ["O", "1a", 0.7291, 0.5499, 0.3651], ["O", "1a", 0.8126, 0.1703, 0.1507], ["O", "1a", 0.8447, 0.1287, 0.8449], ["O", "1a", 0.8478, 0.8972, 0.7221], ["O", "1a", 0.871, 0.813, 0.1493], ["O", "1a", 0.8853, 0.5743, 0.0284], ["O", "1a", 0.8976, 0.5376, 0.7211], ["O", "1a", 0.9768, 0.1652, 0.5069]], "relaxed_in": "r²SCAN+U (U = 1 eV on Cr)", "starting_structure": "a calculated one from the Materials Project"}, "values": {"mean_charges_e": {"Cr": 2.25, "Sb": 3.28, "P": 3.91, "O": -1.4}, "charges_of_unlike_sites_e": {"Cr1": 2.23, "Cr2": 2.29, "Cr3": 2.25, "O1": -1.31, "O2": -1.41, "O3": -1.39, "O4": -1.37, "O5": -1.42, "O6": -1.35, "O7": -1.36, "O8": -1.4, "O9": -1.35, "O10": -1.34, "O11": -1.34, "O12": -1.46, "O13": -1.45, "O14": -1.37, "O15": -1.46, "O16": -1.4, "O17": -1.4, "O18": -1.42, "O19": -1.37, "O20": -1.45, "O21": -1.4, "O22": -1.46, "O23": -1.45, "O24": -1.36}, "mean_basin_volumes_Å3": {"Cr": 6.5, "Sb": 8.5, "P": 2.7, "O": 15.2}}, "ground_state": {"method": "r²SCAN+U", "program": "our DFT code", "energy_above_hull_meV_per_atom": 48, "magnetic_order": "ferromagnetic"}, "notes_on_the_results": {"notes": ["The basins leave out 3% of the cell, where the density is under 0.001 electrons per bohr³.", "The remaining notes are on the crystal's structure and ground state.", "The crystal's relaxation moved far from the starting structure.", "The crystal's relaxation began in space group R3 with 34 atoms in the primitive cell, and didn't keep that symmetry.", "In our tests on oxides of tetravalent or pentavalent Cr, so narrow a gap in r²SCAN with a U was typically a quarter of HSE06's. So it may be several times too narrow, though the only one that we could set against measurement was too wide."]}, "run_times": {"this_property": ["Our DFT code, r²SCAN+U single point with Bader charges (34 atoms, 120 k-points, spin-polarised): 3.3 min on 16 vCPUs (AMD EPYC)."]}}